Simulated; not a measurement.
{"formula": "Nb2Co2Au", "space_group": "P4/mbm", "property": "magnetic ground state among collinear orders", "method": {"name": "r²SCAN", "program": "dft", "known_error": "On metals of V to Ni other than oxides and halides in our tests, it told rightly whether a magnet has a net moment or is an antiferromagnet in 82 of 96, made strong magnets' net moments 14% too large on average, and gave moments to 13 of 22 that have no magnetic order. Its competing phases and elements may have used any of our builds. Put on one zero, their energies agreed within 0.13 meV per atom in nine of ten, but about one magnetic run in fifty ended in another state."}, "notes": ["The moments are spins alone, and a site's is that within a sphere whose radius is about 0.4 of its atom's shortest bond.", "The values with spin–orbit coupling rest on a further run, with no atom moved and the spins started along c. All the others leave it out.", "r²SCAN puts the magnetic metals Cr, Fe and Co too low in energy beside many of their compounds, so one that has been made can seem unstable, most of all where that element is among its competing phases.", "Plain r²SCAN's moments in the antiferromagnetic metals that we tested were about right where the measured ones are large, but 1 to 2 μB too high where those are about 2 μB or less. Plain r²SCAN also gives moments, small or large, to many metals that have no magnetic order."], "caution": "Some of these results are doubtful; see the notes after them.", "structure": {"cell": {"a": 6.973, "c": 3.033}, "sites": [["Nb", "4g", 0.1679, 0.6679, 0], ["Co", "4h", 0.3693, 0.8693, 0.5], ["Au", "2b", 0, 0, 0.5]], "relaxed_in": "r²SCAN", "starting_structure": "a calculated one from the Open Quantum Materials Database"}, "values": {"magnetic_order": "antiferromagnetic", "kind_of_order_is_decided_in_this_method": true, "net_moment_μB_per_formula_unit": 0.0, "site_moments_μB": {"Nb": [0.04, -0.04], "Co": [1.09, -1.09]}, "with_spin_orbit": {"sizes_of_spin_moments_μB": {"Co": 1.1}}, "without_it_on_the_same_k_points": {"sizes_of_spin_moments_μB": {"Co": 1.1}}, "list_of_orders": [{"order": "the ground state's order (spins opposed in none of the Co–Co pairs at 2.53 Å, none at 3.04 Å, all at 3.86 Å and none at 5.45 Å)", "energy_meV_per_magnetic_atom": -32}, {"order": "spins opposed in half of the Co–Co pairs at 2.53 Å, none at 3.04 Å, half at 3.86 Å and half at 5.45 Å", "energy_meV_per_magnetic_atom": -13.3}, {"order": "spins opposed in all of the Co–Co pairs at 2.53 Å, none at 3.04 Å, half at 3.86 Å and all at 5.45 Å", "energy_meV_per_magnetic_atom": -10.3}, {"order": "spins opposed in all of the Co–Co pairs at 2.53 Å, none at 3.04 Å, half at 3.86 Å and none at 5.45 Å", "energy_meV_per_magnetic_atom": -9.6}, {"order": "parallel spins (0.7 μB on Co)", "energy_meV_per_magnetic_atom": 0}]}, "ground_state": {"method": "r²SCAN", "program": "dft", "energy_above_hull_meV_per_atom": 12}, "notes_on_the_results": {"notes": ["By their coarse meshes of k-points, the list's energies can be several meV off.", "Spins are parallel out to 3.03 Å, and opposed in all of the Co–Co pairs at 3.86 Å and in none at 3.98 Å. The spins form (100) layers 1.7 to 1.8 Å apart, two up and two down.", "This is the lowest state found from 12 collinear starts. The list's distances and energies, per Co, are from rougher runs with fewer k-points, on the structure relaxed from parallel spins. With the two compared states relaxed and with the full k-points, this state lies 35 meV per Co below parallel spins. The list leaves out further states, from −1.6 up."]}}